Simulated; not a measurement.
{"formula": "La6CuAg", "space_group": "I4/mmm", "property": "plasma frequency and Fermi velocity", "method": {"name": "r²SCAN", "program": "The DFT code and BoltzTraP2 26.3.1", "known_error": "In our tests on 28 metals, its plasma frequencies missed the measured ones by 13% in the median and were mostly too high, most of all in the magnets Fe and FeSn, at 1.7 and 2.6 times the measured."}, "notes": ["BoltzTraP2 interpolated the bands from 4875 irreducible k-points. The sums over the Fermi surface are at 300 K, without spin–orbit coupling. The plasma frequency is Drude's, unscreened. All electrons are taken to have one mean free path λ, which isn't calculated. Correlations that make electrons heavier are left out.", "These are the figures of the magnetic order that is given, and can change much with that order.", "The remaining notes are on the crystal's structure and ground state.", "r²SCAN can give a metal moments that are too large, or that the real one lacks, and can choose the wrong order."], "values": {"plasma_frequency_eV": 3.19, "rms_fermi_velocity_1e5_m_per_s": 3.68, "resistivity_times_mean_free_path_1e-16_ohm_m2": 19.2, "lowest_plasma_frequency_eV": 1.14, "highest_plasma_frequency_eV": 3.83, "resistivity_times_mean_free_path_along_best_axis_1e-16_ohm_m2": 13.6, "resistivity_times_mean_free_path_along_worst_axis_1e-16_ohm_m2": 111}, "structure": {"cell": {"a": 5.35, "c": 18}, "sites": [["La", "4e", 0, 0, 0.2498], ["La", "8g", 0, 0.5, 0.1019], ["Cu", "2a", 0, 0, 0], ["Ag", "2b", 0, 0, 0.5]], "relaxed_in": "r²SCAN", "starting_structure": "a calculated one from the Alexandria database"}, "ground_state": {"method": "r²SCAN", "program": "dft", "energy_above_hull_meV_per_atom": 10, "magnetic_order": "antiferromagnetic"}, "notes_on_the_results": {"notes": ["The plasma frequency is 3.83 eV in the ab plane and 1.14 along c, with a root mean square of 3.19. On their own k-mesh, these sums have 0.93 states per eV and atom at the Fermi level.", "The resistivity times λ is 13.6 × 10⁻¹⁶ Ω m² in the ab plane and 111 along c, with a harmonic mean of 19.2."]}, "run_times": {"this_property": ["r²SCAN single point with band energies, 27 runs (16 atoms, 243 k-points, spin-polarised): from 42 s (bands at 26 k-points) to 3.0 min (bands at 320 k-points) on 16 vCPUs (AMD EPYC), summing to 58 min.", "BoltzTraP2, band interpolation and Boltzmann transport, 6 runs (16 atoms, 28 bands): from 3 s (56 irreducible k-points) to 44 s (1,791 irreducible k-points) on 4 vCPUs (AMD EPYC), summing to 79 s.", "BoltzTraP2, band interpolation and Boltzmann transport (16 atoms, 28 bands, 4,875 irreducible k-points): 2.6 min on 32 vCPUs (AMD EPYC).", "Together these used 17 vCPU-hours."]}}